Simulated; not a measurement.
{"formula": "Fe4Ir15Pd", "space_group": "P4/mmm", "property": "electric field gradients and quadrupole couplings", "method": {"name": "r²SCAN", "program": "dft", "known_error": "In our tests on 74 crystals, none a known magnet or with a U, 83 quadrupole couplings lay typically 10% from the measured ones, but small ones can be far off, and in four salts with nearly degenerate d orbitals Fe's Mössbauer splittings were mostly 1.6 to 3 times too large."}, "notes": ["Spin–orbit coupling is left out, which can move the gradients at and beside Ir. In our tests it moved some heavy elements' by next to nothing, and Bi's in Bi₂Se₃ by over half.", "The gradients are those of the magnetic state, whose order, uneven filling of the orbitals or slight distortion can give a site a gradient or an asymmetry that the structure's symmetry forbids. An NQR line leaves out the hyperfine field of that order, which would split it.", "The remaining notes are on the crystal's structure and ground state.", "r²SCAN puts the magnetic metals Cr, Fe and Co too low in energy beside many of their compounds, so one that has been made can seem unstable, most of all where that element is among its competing phases.", "r²SCAN can give a metal moments that are too large, or that the real one lacks, and can choose the wrong order."], "caution": "Some of these results are doubtful; see the notes after them.", "values": {"sites": null}, "structure": {"cell": {"a": 3.815, "c": 19.087}, "sites": [["Fe", "2g", 0, 0, 0.2004], ["Fe", "2g", 0, 0, 0.4002], ["Ir", "1c", 0.5, 0.5, 0], ["Ir", "2e", 0, 0.5, 0.5], ["Ir", "2h", 0.5, 0.5, 0.202], ["Ir", "2h", 0.5, 0.5, 0.4006], ["Ir", "4i", 0, 0.5, 0.1031], ["Ir", "4i", 0, 0.5, 0.3011], ["Pd", "1a", 0, 0, 0]], "relaxed_in": "r²SCAN", "starting_structure": "a calculated one from the Alexandria database"}, "ground_state": {"method": "r²SCAN", "program": "dft", "energy_above_hull_meV_per_atom": 65, "magnetic_order": "antiferromagnetic"}, "notes_on_the_results": {"notes": ["The gradients are for atoms at rest. Vzz is the tensor's principal value of largest size, in 10²¹ V/m², and η its asymmetry. C_Q is the size of eQVzz/h, for ¹⁹¹Ir, which has spin 3/2 and Q = +816 mb (Stone, IAEA, INDC(NDS)-0833, 2021). A site's number counts its element's sites in the structure's order. None is given as a value, since a gradient at Ir didn't settle.", "The gradient at Ir1 didn't settle, since its Vzz of about −1.07 changes by 0.43 on a coarser mesh of k-points.", "At Ir2, Vzz = −8.41 to −7.47 at right angles to c and η = 0.08 to 0.21, so ¹⁹¹Ir has C_Q = 147 to 166 MHz and its NQR line at 73.8 to 83.6 MHz.", "At Ir3, Vzz = −6.69 along c and η = 0.03, so ¹⁹¹Ir has C_Q = 132 MHz and its NQR line at 66.0 MHz.", "At Ir4, Vzz = −6.61 along c and η = 0.17, so ¹⁹¹Ir has C_Q = 130 MHz and its NQR line at 65.5 MHz.", "At Ir5, Vzz = −3.35 to −2.94 at right angles to c and η = 0.06 to 0.20, so ¹⁹¹Ir has C_Q = 58.0 to 66.0 MHz and its NQR line at 29.2 to 33.0 MHz. A coarser mesh of k-points changes it by 8%.", "At Ir6, Vzz = −7.93 to −5.86 at right angles to c and η = 0.05 to 0.18, so ¹⁹¹Ir has C_Q = 116 to 156 MHz and its NQR line at 58.2 to 78.3 MHz.", "By Löwdin's projections, Ir2's d orbitals hold 7.96 electrons, and dxy + dx²−y² − (dxz + dyz)/2 − dz² is +0.09, with z along the axis of Vzz; Ir3's d orbitals hold 7.94 electrons, and dxy + dx²−y² − (dxz + dyz)/2 − dz² is +0.11, with z along the axis of Vzz; Ir6's d orbitals hold 7.96 electrons, and dxy + dx²−y² − (dxz + dyz)/2 − dz² is +0.10, with z along the axis of Vzz. These counts move charge from anions to cations, so they compare only between sites with like neighbours, and to about 0.03 electron. A positive imbalance makes Vzz more positive, but uneven p orbitals, which aren't counted, often outweigh it.", "Vzz at other sites: Fe1 −0.38, Fe2 +0.42, Pd −0.81.", "At another element's site that isn't called unsure, a coarser mesh of k-points may change the gradient by up to a quarter, or by 0.04 × 10²¹ V/m² where it is small."]}, "run_times": {"this_property": ["r²SCAN single point with electric field gradients, 2 runs (40 atoms, spin-polarised, 800 eV cutoff): 6.0 min (108 k-points) and 9.0 min (180 k-points) on 32 vCPUs (Intel Xeon).", "r²SCAN single point (40 atoms, 392 k-points, spin-polarised): 18 min on 16 vCPUs (Intel Xeon).", "Together these used 13 vCPU-hours."]}}